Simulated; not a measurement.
{"formula": "Ag2AuPSe4", "space_group": "I-4", "property": "Bader charges", "method": {"name": "r²SCAN+rVV10, with Bader's analysis of the density", "program": "our DFT code", "known_error": "In our tests on over 100 crystals, our DFT code's and VASP's mean charges of an element differed by 0.01 e in the median, and by about 0.3 e at most, in perchlorates, where our DFT code's match a calculation with all the electrons."}, "notes": ["A Bader charge is not an oxidation state: in a salt it's usually smaller, and in an alloy it also counts how the atoms share the space.", "Our own script averages the atoms' charges, and gives any maximum of the density on a bond between two like atoms of a non-metal or metalloid to those atoms.", "The values leave out spin–orbit coupling.", "The remaining notes are on the crystal's structure and ground state.", "r²SCAN+rVV10 puts Cu's and Ag's filled d levels too high, so such a compound's gap is typically 0.6 to 1.1 eV too narrow, and can close."], "values": {"mean_charges_e": {"Ag": 0.36, "Au": 0.05, "P": 0.51, "Se": -0.32}, "mean_basin_volumes_Å3": {"Ag": 23.1, "Au": 26.4, "P": 15.8, "Se": 26.8}}, "structure": {"cell": {"a": 5.935, "c": 11.111}, "sites": [["Ag", "2a", 0, 0, 0], ["Ag", "2c", 0, 0.5, 0.25], ["Au", "2b", 0, 0, 0.5], ["P", "2d", 0, 0.5, 0.75], ["Se", "8g", 0.2172, 0.2775, 0.6348]], "relaxed_in": "r²SCAN+rVV10", "starting_structure": "a calculated one from the Alexandria database"}, "ground_state": {"method": "r²SCAN+rVV10", "program": "our DFT code", "energy_above_hull_meV_per_atom": 106, "magnetic_order": "none"}, "run_times": {"this_property": ["Our DFT code, r²SCAN+rVV10 single point with Bader charges (8 atoms, 200 k-points): 35 s on 4 vCPUs (AMD EPYC)."]}}